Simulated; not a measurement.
{"formula": "Mg2ScPaN4", "space_group": "P2/m", "property": "Bader charges", "method": {"name": "r²SCAN, with Bader's analysis of the density", "program": "our DFT code", "known_error": "In our tests on over 100 crystals, our DFT code's and VASP's mean charges of an element differed by 0.01 e in the median, and by about 0.3 e at most, in perchlorates, where our DFT code's match a calculation with all the electrons."}, "notes": ["A Bader charge is not an oxidation state: in a salt it's usually smaller, and in an alloy it also counts how the atoms share the space.", "Our own script averages the atoms' charges, and gives any maximum of the density on a bond between two like atoms of a non-metal or metalloid to those atoms.", "The values leave out spin–orbit coupling.", "The remaining notes are on the crystal's structure and ground state.", "Few compounds of Pa have been made, so a missing competing phase is likelier than usual.", "The gap in r²SCAN is typically 20 to 30% too narrow, by our tests.", "With spin–orbit coupling a gap in r²SCAN is usually too narrow, so it needn't be nearer the real one than the gap without."], "structure": {"cell": {"a": 5.464, "b": 3.368, "c": 5.665, "beta": 108.82}, "sites": [["Mg", "1a", 0, 0, 0], ["Mg", "1f", 0, 0.5, 0.5], ["Sc", "1e", 0.5, 0.5, 0], ["Pa", "1g", 0.5, 0, 0.5], ["N", "2m", 0.2631, 0, 0.754], ["N", "2n", 0.2584, 0.5, 0.2514]], "relaxed_in": "r²SCAN", "starting_structure": "a calculated one from the Alexandria database"}, "values": {"mean_charges_e": {"Mg": 1.71, "Sc": 1.91, "Pa": 2.45, "N": -1.94}, "mean_basin_volumes_Å3": {"Mg": 5.2, "Sc": 8.9, "Pa": 15.5, "N": 15.9}}, "ground_state": {"method": "r²SCAN", "program": "our DFT code", "energy_above_hull_meV_per_atom": 56, "magnetic_order": "none"}, "run_times": {"this_property": ["Our DFT code, r²SCAN single point with Bader charges (8 atoms, 378 k-points): 31 s on 4 vCPUs (Intel Xeon)."]}}